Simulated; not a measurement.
{"formula": "TiSnO4", "space_group": "I-4m2", "property": "Bader charges", "method": {"name": "r²SCAN, with Bader's analysis of the density", "program": "our DFT code", "known_error": "In our tests on over 100 crystals, our DFT code's and VASP's mean charges of an element differed by 0.01 e in the median, and by about 0.3 e at most, in perchlorates, where our DFT code's match a calculation with all the electrons."}, "notes": ["Sites are numbered by element in the order of the structure's list, and are given only where an element's atoms differ by 0.05 e or more.", "A Bader charge is not an oxidation state: in a salt it's usually smaller, and in an alloy it also counts how the atoms share the space.", "Our own script averages the atoms' charges, and gives any maximum of the density on a bond between two like atoms of a non-metal or metalloid to those atoms.", "The values leave out spin–orbit coupling.", "The remaining notes are on the crystal's structure and ground state.", "The gap in r²SCAN is typically 20 to 30% too narrow, by our tests."], "structure": {"cell": {"a": 3.853, "c": 10.197}, "sites": [["Ti", "2a", 0, 0, 0], ["Sn", "2c", 0, 0.5, 0.25], ["O", "4e", 0, 0, 0.1954], ["O", "4f", 0, 0.5, 0.0424]], "relaxed_in": "r²SCAN", "starting_structure": "a calculated one from the Alexandria database"}, "values": {"mean_charges_e": {"Ti": 2.38, "Sn": 2.64, "O": -1.25}, "charges_of_unlike_sites_e": {"O1": -1.28, "O2": -1.23}, "mean_basin_volumes_Å3": {"Ti": 7.2, "Sn": 10.1, "O": 14.6}}, "ground_state": {"method": "r²SCAN", "program": "our DFT code", "energy_above_hull_meV_per_atom": 82, "magnetic_order": "none"}, "notes_on_the_results": {"notes": ["The remaining notes are on the crystal's structure and ground state.", "Another structure of this formula, one from the Materials Project in space group Cmmm, lies 56 meV per atom below the crystal."]}, "run_times": {"this_property": ["Our DFT code, r²SCAN single point with Bader charges (6 atoms, 512 k-points): 8 s on 4 vCPUs (AMD EPYC)."]}}